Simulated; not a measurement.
{"formula": "MgSnBi2", "space_group": "I-42d", "property": "shifts of the vibrations at Γ with pressure", "method": {"name": "harmonic modes at Γ, from force constants by displacements in r²SCAN+rVV10, in cells with 2% less and more volume, with the shape and atoms relaxed", "program": "The DFT code, with our own scripts for the modes and their slopes", "known_error": "In our only test on a metal, Sb, the slope was nearly twice the measured one, while in 14 insulators without moments, half of 62 measured slopes, all under 10 cm⁻¹ per GPa, were met within 0.4."}, "notes": ["A Grüneisen parameter is −d ln ν/d ln V, and a slope is that times the frequency over the bulk modulus, both at zero pressure and 0 K.", "Under 50 cm⁻¹ neither a Grüneisen parameter nor a slope counts as a value, since a small error in the forces can change them much.", "In our tests, two codes' Grüneisen parameters differed by up to 0.15 for lines above 170 cm⁻¹, and mostly by up to 0.4 for those from 90 to 150, and none under 90 was compared. For a line near 90 cm⁻¹ that pressure softens fast, they were −5.9 and −4.4.", "In our tests on 20 non-magnetic metals in r²SCAN, 1.5 times the k-points along each axis changed the highest line's Grüneisen parameter by 3% or less in 18, and by 10 and 14% in the other two.", "The k-points can move a metal's low modes far: in our tests a denser mesh raised one by half in one metal, and made a large imaginary one real in another.", "The vibrations are calculated without spin–orbit coupling, which can shift them with such heavy atoms."], "caution": "Some of these results are doubtful; see the notes after them.", "values": {"highest_mode_slope_cm-1_per_GPa": 10.8, "highest_mode_gruneisen_parameter": 1.62, "least_gruneisen_parameter_of_modes_from_50_cm-1": 1.2, "modes": [{"frequency_cm-1": 23, "symmetry": "E", "allowed_in": "Raman and infrared", "gruneisen_parameter": null, "slope_cm-1_per_GPa": null, "kinetic_energy_and_motion": "Bi 79%"}, {"frequency_cm-1": 42, "symmetry": "B2", "allowed_in": "Raman and infrared", "gruneisen_parameter": null, "slope_cm-1_per_GPa": null, "kinetic_energy_and_motion": "Bi 76%, Sn 16%"}, {"frequency_cm-1": 43, "symmetry": "E", "allowed_in": "Raman and infrared", "gruneisen_parameter": null, "slope_cm-1_per_GPa": null, "kinetic_energy_and_motion": "Bi 76%, Sn 21%"}, {"frequency_cm-1": 50, "symmetry": "B1", "allowed_in": "Raman", "gruneisen_parameter": null, "slope_cm-1_per_GPa": null, "kinetic_energy_and_motion": "Bi 73%, Sn 20%"}, {"frequency_cm-1": 88, "symmetry": "A2", "allowed_in": "neither Raman nor infrared", "gruneisen_parameter": 1.2, "slope_cm-1_per_GPa": 2.9, "kinetic_energy_and_motion": "Bi 100%"}, {"frequency_cm-1": 92, "symmetry": "A1", "allowed_in": "Raman", "gruneisen_parameter": 1.2, "slope_cm-1_per_GPa": 3.1, "kinetic_energy_and_motion": "Bi 100%"}, {"frequency_cm-1": 96, "symmetry": "A2", "allowed_in": "neither Raman nor infrared", "gruneisen_parameter": 1.2, "slope_cm-1_per_GPa": 3.2, "kinetic_energy_and_motion": "Bi 100%"}, {"frequency_cm-1": 149, "symmetry": "B2", "allowed_in": "Raman and infrared", "gruneisen_parameter": 1.3, "slope_cm-1_per_GPa": 5.2, "kinetic_energy_and_motion": "Sn 62%, Bi 37%; stretches Sn–Bi"}, {"frequency_cm-1": 149, "symmetry": "E", "allowed_in": "Raman and infrared", "gruneisen_parameter": 1.2, "slope_cm-1_per_GPa": 5.1, "kinetic_energy_and_motion": "Sn 76%, Bi 23%; stretches Sn–Bi"}, {"frequency_cm-1": 149, "symmetry": "B1", "allowed_in": "Raman", "gruneisen_parameter": 1.2, "slope_cm-1_per_GPa": 5.1, "kinetic_energy_and_motion": "Sn 78%, Bi 22%; stretches Sn–Bi"}, {"frequency_cm-1": 154, "symmetry": "E", "allowed_in": "Raman and infrared", "gruneisen_parameter": 1.2, "slope_cm-1_per_GPa": 5.2, "kinetic_energy_and_motion": "Sn 70%, Bi 30%; stretches Sn–Bi"}, {"frequency_cm-1": 221, "symmetry": "E", "allowed_in": "Raman and infrared", "gruneisen_parameter": 1.78, "slope_cm-1_per_GPa": 11.0, "kinetic_energy_and_motion": "Mg 93%; stretches Mg–Bi"}, {"frequency_cm-1": 233, "symmetry": "E", "allowed_in": "Raman and infrared", "gruneisen_parameter": 1.65, "slope_cm-1_per_GPa": 10.8, "kinetic_energy_and_motion": "Mg 89%; stretches Mg–Bi"}, {"frequency_cm-1": 238, "symmetry": "B2", "allowed_in": "Raman and infrared", "gruneisen_parameter": 1.64, "slope_cm-1_per_GPa": 10.9, "kinetic_energy_and_motion": "Mg 87%; stretches Mg–Bi"}, {"frequency_cm-1": 239, "symmetry": "B1", "allowed_in": "Raman", "gruneisen_parameter": 1.62, "slope_cm-1_per_GPa": 10.8, "kinetic_energy_and_motion": "Mg 93%; stretches Mg–Bi"}], "bulk_modulus_GPa": 36, "percent_change_of_axes_for_1_percent_of_volume": {"a": 0.34, "c": 0.31}}, "structure": {"cell": {"a": 6.699, "c": 13.232}, "sites": [["Mg", "4a", 0, 0, 0], ["Sn", "4b", 0, 0, 0.5], ["Bi", "8d", 0.2453, 0.25, 0.125]], "relaxed_in": "r²SCAN+rVV10", "starting_structure": "a calculated one from the Alexandria database"}, "ground_state": {"method": "r²SCAN+rVV10", "program": "dft", "energy_above_hull_meV_per_atom": 99, "magnetic_order": "none"}, "notes_on_the_results": {"notes": ["If it's really a metal, free electrons largely hide the infrared lines.", "A separate calculation of its harmonic spectrum, by frozen waves, found no imaginary mode at its own wavevectors.", "The remaining notes are on the crystal's structure and ground state.", "The ground state's bands, in r²SCAN+rVV10, touch or overlap only slightly, and that functional can close a real gap.", "Spin–orbit coupling takes the ground state's density of states at the Fermi level from 0.00 to 0.03 per eV per atom."]}, "run_times": {"this_property": ["r²SCAN+rVV10 relaxation in a fixed cell, 5 runs (8 atoms, 288 k-points): from 8 s to 24 s (both of those: 3 steps) on 16 vCPUs, summing to 72 s.", "r²SCAN+rVV10 finite-difference Γ-point phonons with their ground state, 3 runs (8 atoms, 288 k-points): 2.4 to 7.3 min each on 16 vCPUs, summing to 17 min.", "Together these used 4.8 vCPU-hours."]}}